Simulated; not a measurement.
{"material": "amorphous Hf₂Si₂O₅N₂", "defect": "holes trapped by the film itself, singly and as a closed-shell pair", "method": "These results are calculated by density functional theory, in the hybrid HSE06 unless a key names another functional. The film is modelled by 6 periodic cells, with no surface, which were chosen from 12 for a low energy, a wide gap and few dangling bonds. First the learned potential PET-MAD-S 1.6 quenched them from the melt at about 70 K/ps, with springs to keep hot anions from pairing. r²SCAN then aged each by keeping whichever of over 100 local disturbances lowered it, and r²SCAN+rVV10 relaxed it to zero stress. Plain r²SCAN then relaxed its atoms once more. Each site is one cell, with the deepest trap that was found in it at each charge. A pair can lie elsewhere than a single carrier, or switch several bonds, so U needn't be one trap's. Our plane-wave PAW DFT code relaxed each charge at fixed volume and spin, first in r²SCAN (500 eV) from distorted starts and from the neighbouring charges' structures, and then in HSE06 (450 eV) from the best of those, at Γ. Spin–orbit coupling and zero-point motion are left out. Charged cells have Kumagai and Oba's correction, and vertical levels that of Gake et al., both in our own code, with the film's dielectric constants from perturbation theory in r²SCAN, at Γ in one to three of its cells.", "known_error": "In our tests, mostly on vacancies, H and main-group guests in oxides and nitrides, a site's thermodynamic level in HSE06 moved by 0.05 eV in VASP at the same structures (root mean square), by 0.2 in a cell four times as large, and by 0.2 with 60% more starts, which moved a mean of six sites by 0.1. Most hardly moved, and a few by 1 eV or more. Those starts moved HSE06's vertical levels by 0.4 eV, and formation energies in both HSE06 and r²SCAN by 0.2, apart from two sites in Si₃N₄. Where we compared them, HSE06's gaps of such cells lay from about 1.5 eV under measured ones (SiO₂ and AlN) to about 1 over (Nb₂O₅), so whether a level near an edge is in a real film's gap isn't settled.", "check_against_measurements": "We found no measured level of an identified defect in an amorphous nitride. In HSE06, eleven vertical levels in amorphous oxides were 0.9 eV from measured absorption, photoemission and detrapping energies (root mean square), which misses our bar of 0.6, though an absorption also has the attraction that these leave out. The error in a change was 1.2 eV, against 2.1 for predicting none. HSE06's thermodynamic levels in two silicate glasses failed against redox potentials in melts: under 80% of pairs were in order, and changes were worse than predicting none. A melt compensates each charge and these cells don't, and the errors follow the defect's charge, by about 1 eV for each unit.", "definitions": "A level is the Fermi level at which two relaxed charges are equal in energy, whatever barrier lies between them. A vertical level keeps the atoms of its first charge, and has no attraction between electron and hole. Each method's edges are its own highest filled and lowest empty levels of the same cell with nothing added. They can be tail states, and they and the film's own traps can lie on the miscoordinated atoms that a fast quench leaves. U is the level at which a charge gains an electron less that at which it loses one. A carrier counts as spread if under about half of it lies in a sphere of 15 atoms' volume. So small a cell can't hold a shallow, hydrogen-like state. A state with no unpaired electron is spin-restricted. Each method has its own state of each charge, which is the lowest that it found, except that one with a spread carrier has to be 0.7 eV lower to count. Charges that weren't tried can be lower, as the film itself can trap further carriers. A bond is any contact within 0.45 Å of the covalent radii's sum that no third atom bridges at over 80°. An atom's spin or share is that in its Voronoi cell.", "charges_tried": ["+2", "+1", "0"], "site": "1 of 6", "the_host_cells_atoms_by_number_of_bonds_in_r2scan": {"Hf": {"5": 2, "6": 12, "7": 4, "8": 2}, "N": {"3": 13, "4": 7}, "O": {"2": 14, "3": 32, "4": 4}, "Si": {"4": 19, "5": 1}}, "structure_before_relaxing_made_from_the_r2scan_host": {"lattice_angstrom": [[10.863, -0.011, -0.057], [-0.015, 11.334, -0.1], [-0.055, -0.101, 10.907]], "positions_angstrom": {"Hf1": [5.56, 5.99, 1.09], "Hf2": [10.49, 3.2, 0.88], "Hf3": [9.52, 10.22, 4.13], "Hf4": [1.74, 9.05, 3.22], "Hf5": [0.62, 1.36, 3.34], "Hf6": [0.44, 8.53, 8.6], "Hf7": [5.23, 2.88, 7.37], "Hf8": [8.93, 10.75, 7.78], "Hf9": [5.59, 2.89, 0.11], "Hf10": [8.07, 7.49, 9.51], "Hf11": [2.62, 6.98, -0.05], "Hf12": [9.38, 11.02, 0.49], "Hf13": [0.85, 6.94, 5.87], "Hf14": [4.26, 0.03, 8.98], "Hf15": [10.67, 5.39, 9.51], "Hf16": [6.47, 11.1, 5.69], "Hf17": [3.27, 2.99, 2.27], "Hf18": [4.59, 8.29, 8.82], "Hf19": [2.56, 3.46, 9.36], "Hf20": [7.2, 9.18, 2.26], "N21": [7.0, 2.75, 9.11], "N22": [5.1, 4.14, 2.03], "N23": [2.23, 5.58, 9.17], "N24": [4.67, 9.85, 10.13], "N25": [9.68, 6.85, 2.06], "N26": [2.04, 5.26, 6.29], "N27": [10.22, 7.36, 10.27], "N28": [6.91, 11.38, 7.78], "N29": [9.02, 3.53, 5.25], "N30": [5.99, 0.71, 10.44], "N31": [1.25, 2.93, 7.61], "N32": [9.37, 4.76, 0.18], "N33": [6.93, 4.03, 6.92], "N34": [4.03, 9.88, 7.51], "N35": [10.29, 5.86, 4.64], "N36": [5.71, 10.43, 1.79], "N37": [9.92, 0.91, 4.51], "N38": [3.99, 7.01, 7.16], "N39": [10.77, 8.49, 4.27], "N40": [1.44, 8.73, 6.78], "O41": [5.97, 8.06, 5.44], "O42": [4.52, 6.98, 10.51], "O43": [7.49, 5.12, 2.25], "O44": [2.63, 1.54, 3.88], "O45": [8.59, 0.45, 9.8], "O46": [7.48, 9.78, 0.13], "O47": [3.98, 4.35, 7.9], "O48": [4.36, 6.35, 4.48], "O49": [6.58, 3.48, 4.19], "O50": [6.21, 7.43, 2.85], "O51": [7.31, 10.29, 3.91], "O52": [8.21, 5.63, 8.79], "O53": [10.8, 1.52, 9.41], "O54": [7.52, 6.92, 0.5], "O55": [7.28, 5.79, 4.95], "O56": [7.12, 2.6, 1.53], "O57": [4.32, 2.18, 9.01], "O58": [5.87, 4.69, 10.51], "O59": [2.36, 0.46, 9.53], "O60": [0.76, 3.68, 10.27], "O61": [2.21, 8.35, 9.6], "O62": [2.5, 11.21, 5.72], "O63": [3.27, 2.7, 5.91], "O64": [0.99, 5.91, 0.66], "O65": [4.84, 1.06, 6.47], "O66": [6.5, 8.06, 8.6], "O67": [8.31, 7.91, 4.08], "O68": [3.19, 10.23, 2.58], "O69": [10.83, 6.69, 7.71], "O70": [9.93, 1.3, 1.49], "O71": [3.46, 3.32, 0.24], "O72": [1.38, 2.49, 1.76], "O73": [0.21, 10.65, 8.16], "O74": [9.12, 9.87, 2.11], "O75": [4.37, 1.33, 1.89], "O76": [9.16, 8.94, 8.51], "O77": [7.44, 1.4, 5.53], "O78": [3.6, 6.52, 1.88], "O79": [3.47, 8.83, 5.09], "O80": [0.75, 3.29, 4.92], "O81": [4.76, 11.59, 4.2], "O82": [8.56, 10.22, 5.97], "O83": [10.22, 3.71, 2.81], "O84": [2.68, 4.52, 3.42], "O85": [9.56, 3.7, 8.35], "O86": [0.22, 10.55, 10.66], "O87": [1.2, 8.28, 1.44], "O88": [1.98, 7.05, 3.89], "O89": [0.59, 10.74, 3.11], "O90": [9.6, 1.49, 7.09], "Si91": [9.81, 7.2, 3.74], "Si92": [3.15, 6.04, 3.4], "Si93": [1.84, 3.57, 6.14], "Si94": [4.4, 7.53, 5.61], "Si95": [0.8, 0.15, 9.53], "Si96": [2.78, 9.71, 6.39], "Si97": [9.0, 1.84, 5.51], "Si98": [4.45, 11.24, 2.57], "Si99": [10.89, 7.21, 0.93], "Si100": [6.84, 7.2, 4.36], "Si101": [6.62, 3.7, 2.58], "Si102": [10.59, 2.44, 8.05], "Si103": [8.58, 5.79, 1.21], "Si104": [3.05, 5.69, 7.61], "Si105": [5.96, 10.59, 0.13], "Si106": [7.14, 1.05, 9.25], "Si107": [7.87, 4.06, 8.36], "Si108": [10.3, 4.21, 4.35], "Si109": [3.53, 1.07, 5.26], "Si110": [7.45, 4.24, 5.35]}}, "gap_in_hse06_ev": 4.63, "gap_in_r2scan_ev": 3.72, "levels": [{"charges": "+2/+1", "above_valence_edge_in_hse06_ev": 0.56, "below_conduction_edge_in_hse06_ev": 4.07, "above_valence_edge_in_r2scan_ev": -0.23}, {"charges": "+1/0", "above_valence_edge_in_hse06_ev": 0.79, "below_conduction_edge_in_hse06_ev": 3.85, "above_valence_edge_in_r2scan_ev": 0.27}, {"charges": "+2/0", "above_valence_edge_in_hse06_ev": 0.67, "below_conduction_edge_in_hse06_ev": 3.96, "above_valence_edge_in_r2scan_ev": 0.02}], "vertical_levels": [{"from_charge": "+1", "to_charge": "0", "above_valence_edge_in_hse06_ev": 2.08, "below_conduction_edge_in_hse06_ev": 2.56}], "u_by_charge_in_hse06_ev": {"+1": 0.23}, "states_in_hse06": [{"charge": "+2", "unpaired_electrons": 0, "carriers": "bound", "lowest_of_the_charges_tried_at_fermi_levels": "below 0.56 eV", "correction_included_in_hse06_ev": 0.57, "new_bonds_between_anions": ["N38–N40 at 1.59 Å"], "trapped_pairs": [{"what": "two holes, in a new bond", "mainly_on": [{"atom": "N38", "bonds": "N at 1.59, Si at 1.83, Si at 1.83, Hf at 2.37 Å"}, {"atom": "N40", "bonds": "N at 1.59, Si at 1.79, Hf at 2.29, Hf at 2.54 Å"}]}], "unpaired_electrons_tried_in_either_method": [0], "starts": {"HSE06": 2, "r²SCAN": 16}, "largest_force_ev_per_angstrom": 0.021, "relaxed_positions_of_atoms_that_moved_over_0.15_angstrom": {"Hf6": [0.45, 8.45, 8.77], "Hf7": [5.2, 3.04, 7.34], "Hf14": [4.49, 0.11, 8.81], "N24": [4.77, 9.9, 10.01], "N34": [4.51, 9.91, 7.28], "N38": [3.39, 7.38, 7.04], "N40": [2.17, 8.38, 6.91], "O41": [5.96, 7.9, 5.54], "O47": [4.01, 4.61, 7.83], "O52": [8.37, 5.6, 8.78], "O53": [10.91, 1.3, 9.19], "O59": [2.5, 0.26, 9.25], "O60": [0.68, 3.54, 10.23], "O66": [6.42, 7.79, 8.58], "O69": [10.84, 6.85, 7.62], "O73": [0.36, 10.38, 7.94], "O76": [9.13, 9.01, 8.69], "O79": [3.62, 8.94, 4.91], "O86": [0.27, 10.4, 10.42], "Si95": [0.95, -0.04, 9.29], "Si96": [3.15, 9.77, 6.32], "Si104": [2.83, 5.73, 7.61]}}, {"charge": "+1", "unpaired_electrons": 1, "carriers": "bound", "lowest_of_the_charges_tried_at_fermi_levels": "above 0.56 eV and below 0.79 eV", "correction_included_in_hse06_ev": 0.14, "atoms_with_most_spin": [{"atom": "N40", "spin": 0.81, "bonds": "Si at 1.75, Hf at 2.22, Hf at 2.27 Å"}, {"atom": "N38", "spin": 0.1, "bonds": "Si at 1.70, Si at 1.70, Hf at 2.22 Å"}], "other_minima": [{"uncorrected_energy_over_this_in_hse06_ev": 0.48, "unpaired_electrons": 1}, {"uncorrected_energy_over_this_in_hse06_ev": 0.59, "unpaired_electrons": 1}], "unpaired_electrons_tried_in_either_method": [1], "starts": {"HSE06": 6, "r²SCAN": 7}, "largest_force_ev_per_angstrom": 0.012, "relaxed_positions_of_atoms_that_moved_over_0.15_angstrom": {"N34": [4.23, 9.89, 7.4], "N38": [3.78, 7.09, 7.12], "O59": [2.4, 0.33, 9.4], "O86": [0.21, 10.45, 10.52], "Si96": [2.95, 9.77, 6.35]}}, {"charge": "0", "unpaired_electrons": 0, "lowest_of_the_charges_tried_at_fermi_levels": "above 0.79 eV", "unpaired_electrons_tried_in_either_method": [0], "starts": {"HSE06": 2, "r²SCAN": 3}, "largest_force_ev_per_angstrom": 0.021}]}